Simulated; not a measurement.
{"formula": "Pb3Sb8S15", "space_group": "C2/c", "property": "effective masses", "method": {"name": "r²SCAN+rVV10 without spin–orbit coupling or phonons, as the bare bands' conductivity masses, averaged over each edge's carriers at 300 K", "program": "The DFT code and BoltzTraP2 26.3.1", "known_error": "In our tests against HSE06 with spin–orbit coupling, r²SCAN's mean masses were 8% off for the electrons of 12 semiconductors and 13% off for the holes of nine, which were mostly too light."}, "notes": ["A carrier's mass is the harmonic mean over directions.", "The distance to the next band is the least at one k-point, among the states within 0.1 eV of the edge.", "Spin–orbit coupling on its heavy atoms can change the masses markedly.", "Coordinates of k are in the reciprocal axes of the conventional cell."], "caution": "Some of these results are doubtful; see the notes after them.", "values": {"electron_mass_mₑ": 0.76, "electron_masses_by_direction_mₑ": {"at 13° from [101]": 0.48, "at 22° from a": 1.0, "along b": 1.2}, "electron_density_of_states_mass_mₑ": 1.4, "effective_density_of_conduction_states_at_300_K_per_cm3": 4e+19, "conduction_bottom_at": "near k = (0.17, 0, −0.34)", "distance_to_the_next_conduction_band_eV": 0.01, "hole_mass_mₑ": 1.4, "hole_masses_by_direction_mₑ": {"along b": 0.98, "along a": 1.1, "normal to the ab plane": 7.4}, "hole_density_of_states_mass_mₑ": 1.4, "effective_density_of_valence_states_at_300_K_per_cm3": 4.3e+19, "valence_top_at": "zone-boundary point k = (1, 0, 0)", "distance_to_the_next_valence_band_eV": 0.0}, "structure": {"cell": {"a": 13.461, "b": 11.715, "c": 17.167, "beta": 94.89}, "sites": [["Pb", "4e", 0, 0.1271, 0.25], ["Pb", "8f", 0.1912, 0.4271, 0.6675], ["Sb", "8f", 0.0883, 0.4487, 0.4194], ["Sb", "8f", 0.0934, 0.1803, 0.8433], ["Sb", "8f", 0.1296, 0.1344, 0.5056], ["Sb", "8f", 0.1383, 0.247, 0.0607], ["S", "4e", 0, 0.6833, 0.25], ["S", "8f", 0.028, 0.0819, 0.0839], ["S", "8f", 0.0315, 0.3647, 0.538], ["S", "8f", 0.0678, 0.3679, 0.1624], ["S", "8f", 0.1438, 0.0482, 0.7455], ["S", "8f", 0.1858, 0.2575, 0.3991], ["S", "8f", 0.2301, 0.3209, 0.8383], ["S", "8f", 0.235, 0.0265, 0.9653]], "relaxed_in": "r²SCAN+rVV10", "starting_structure": "a measured one from the Crystallography Open Database"}, "ground_state": {"method": "r²SCAN+rVV10", "program": "dft", "energy_above_hull_meV_per_atom": 0, "magnetic_order": "none"}, "notes_on_the_results": {"notes": ["A check of the slopes at some points suggests that the interpolation makes the electrons about 11% too heavy.", "The remaining notes are on the crystal's structure and ground state.", "Spin–orbit coupling narrows the gap in r²SCAN+rVV10 little, if at all. In our tests on such compounds of Pb, Bi or Po, that gap was typically 20 to 30% narrower than HSE06's, which may itself be too wide."]}, "run_times": {"this_property": ["r²SCAN+rVV10 single point with band energies, 6 runs (52 atoms, 9 k-points): from 20 s (bands at 16 k-points) to 4.7 min (bands at 255 k-points) on 16 vCPUs, summing to 16 min.", "BoltzTraP2, band interpolation and Boltzmann transport (52 atoms, 16 bands, 523 irreducible k-points): 12 s on 4 vCPUs (AMD EPYC).", "Together these used 4.3 vCPU-hours."]}}